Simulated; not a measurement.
{"formula": "RbAgCu2Br4", "space_group": "I222", "property": "refractive index and optical absorption", "method": {"name": "r²SCAN+rVV10 by independent particles, moved to HSE06's gap, without excitons, local fields, phonons or spin–orbit coupling", "program": "dft", "known_error": "In our tests on 54 crystals with direct gaps over 1.2 eV, it missed the refractive index measured below the gap by 3% on average, while Abbe numbers were about a quarter too high, and absorption near the edge was often only half the measured."}, "notes": ["The onsets share the error of HSE06's gap. In our tests on 80 compounds of Cu or Ag, HSE06 missed the measured gap by 0.35 eV on average, and was usually too narrow.", "The remaining notes are on the crystal's structure and ground state.", "r²SCAN binds monovalent Cu in halides too weakly against divalent Cu and the metal, by 0.3 to 0.5 eV for each Cu atom in our tests against measurement. So it makes the real CuCl, CuBr and CuI unstable, and halides with less Cu too stable.", "r²SCAN+rVV10 puts Cu's and Ag's filled d levels too high, so such a compound's gap is typically 1 to 2 eV too narrow, and can close."], "structure": {"cell": {"a": 6.954, "b": 8.008, "c": 8.215}, "sites": [["Rb", "2a", 0, 0, 0], ["Ag", "2c", 0, 0, 0.5], ["Cu", "4j", 0, 0.5, 0.1548], ["Br", "8k", 0.2496, 0.3193, 0.8178]], "relaxed_in": "r²SCAN+rVV10", "starting_structure": "a calculated one from the Alexandria database"}, "values": {"refractive_index_at_long_wavelengths": 1.9, "electronic_permittivity": 3.6, "refractive_index_at_589_nm": 1.95, "refractive_index_at_589_nm_by_polarisation": {"along a": 1.99, "along b": 1.94, "along c": 1.93}, "birefringence_at_long_wavelengths": 0.067, "birefringence_at_589_nm": 0.063, "abbe_number": 23, "onset_of_direct_absorption_at_1_per_μm_eV": 4.09, "onset_above_band_gap_eV": 0.99, "onset_of_direct_absorption_at_10_per_μm_eV": 4.53, "direct_absorption_at_589_nm_per_μm": 0, "efficiency_of_an_ideal_solar_cell_0.5_μm_thick_by_direct_absorption_percent": 0.0}, "ground_state": {"method": "r²SCAN+rVV10", "program": "dft", "energy_above_hull_meV_per_atom": 45, "magnetic_order": "none"}, "notes_on_the_results": {"notes": ["Every transition is moved up by 1.28 eV, which makes the least direct gap 3.88 eV, as in HSE06. The band gap in HSE06 is 3.10 eV, and without phonons nothing is absorbed between the two.", "The transition across r²SCAN+rVV10's least direct gap, at Γ, is weak: its Kane energy 2|p|²/m is 0.10 eV, as a mean over polarisations (0.00 along a, 0.00 along b and 0.30 along c). The first transition at that point whose mean Kane energy is 1 eV or more lies 1.13 eV higher.", "Some polarisation reaches 1 per μm at 3.96 eV, and at 4.28 eV all of them do, a spread of 0.32 eV. By axis, it is first reached at 4.28 eV along a, 4.25 eV along b and 3.96 eV along c.", "Up to 11 eV, the mean ε₂, smoothed by 0.1 eV, has peaks of 3.3 at 4.7 eV, 2.7 at 5.4 eV, 4.1 at 8.0 eV and 4.6 at 9.2 eV.", "Sunlight (AM1.5G) offers 1.4 mA/cm² above the band gap of 3.10 eV, of which a film 500 nm thick on a mirror, with no reflection at its front, absorbs 0.0 by direct transitions. With only the radiative loss of a perfect absorber with that gap, a film's efficiency would be 0.0%. With so indirect a gap a real film also absorbs with a phonon's help, as silicon does, and could be far more efficient."]}, "run_times": {"this_property": ["HSE06 single point with band energies (8 atoms, 45 k-points, bands at 5 k-points): 32 s on 16 vCPUs (Intel Xeon).", "r²SCAN+rVV10 single point with independent-particle optics (8 atoms, 72 k-points, 36-point k-mesh for the optics, 88 bands, k·p interpolation between the k-points): 55 s on 4 vCPUs (Intel Xeon).", "r²SCAN+rVV10 single point with independent-particle optics (8 atoms, 72 k-points, 1 k-point for the optics, 18 empty bands): 35 s on 4 vCPUs (Intel Xeon).", "Together these used 15 vCPU-minutes."]}}